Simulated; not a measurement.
{"formula": "Sc4Rh3Ga", "space_group": "P4/mmm", "property": "plasma frequency and Fermi velocity", "method": {"name": "r²SCAN", "program": "The DFT code and BoltzTraP2 26.3.1", "known_error": "In our tests on 28 metals, its plasma frequencies missed the measured ones by 13% in the median and were mostly too high, most of all in the magnets Fe and FeSn, at 1.7 and 2.6 times the measured."}, "notes": ["BoltzTraP2 interpolated the bands from 924 irreducible k-points. The sums over the Fermi surface are at 300 K, without spin–orbit coupling. The plasma frequency is Drude's, unscreened. All electrons are taken to have one mean free path λ, which isn't calculated. Correlations that make electrons heavier are left out."], "structure": {"cell": {"a": 3.231, "c": 13.092}, "sites": [["Sc", "2g", 0, 0, 0.1223], ["Sc", "2g", 0, 0, 0.3657], ["Rh", "1c", 0.5, 0.5, 0], ["Rh", "2h", 0.5, 0.5, 0.2465], ["Ga", "1d", 0.5, 0.5, 0.5]], "relaxed_in": "r²SCAN", "starting_structure": "a calculated one from the Alexandria database"}, "values": {"plasma_frequency_eV": 3.77, "rms_fermi_velocity_1e5_m_per_s": 5.2, "resistivity_times_mean_free_path_1e-16_ohm_m2": 19.0, "lowest_plasma_frequency_eV": 3.76, "highest_plasma_frequency_eV": 3.8, "resistivity_times_mean_free_path_along_best_axis_1e-16_ohm_m2": 18.1, "resistivity_times_mean_free_path_along_worst_axis_1e-16_ohm_m2": 21.2}, "ground_state": {"method": "r²SCAN", "program": "dft", "energy_above_hull_meV_per_atom": 11, "magnetic_order": "none"}, "notes_on_the_results": {"notes": ["The plasma frequency is 3.76 eV in the ab plane and 3.80 along c, with a root mean square of 3.77. On their own k-mesh, these sums have 0.34 states per eV and atom at the Fermi level.", "The resistivity times λ is 18.1 × 10⁻¹⁶ Ω m² in the ab plane and 21.2 along c, with a harmonic mean of 19.0."]}, "run_times": {"this_property": ["r²SCAN single point with band energies, 2 runs (8 atoms, 324 k-points): 13 s (bands at 72 k-points) and 15 s (bands at 162 k-points) on 4 vCPUs (AMD EPYC).", "r²SCAN single point with band energies, 5 runs (8 atoms, 324 k-points): from 7 s (bands at 360 k-points) to 15 s (bands at 924 k-points) on 16 vCPUs (AMD EPYC), summing to 51 s.", "BoltzTraP2, band interpolation and Boltzmann transport, 4 runs (8 atoms): from 7 s (6 bands, 72 irreducible k-points) to 9 s (8 bands, 924 irreducible k-points) on 4 vCPUs (AMD EPYC), summing to 31 s.", "Together these used 18 vCPU-minutes."]}}